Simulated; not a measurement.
{"series": "Guests put into the same voids of amorphous Ni₆₀Nb₄₀, in which only the guest changes", "guest": "Rh", "host": "amorphous Ni₆₀Nb₄₀", "what": "One extra Rh atom, put in turn into each cell's roomiest void and the roomiest that lies 4.5 Å or more from that, and the lowest way that was found out of the place in which it comes to rest. That can be the site of a host atom, which it has pushed away. These are single hops, often uphill or with neighbours moving too, and not a path across the film.", "method": "Plane-wave PAW DFT in our DFT code, in neutral cells at the host's own lattice, with a Gaussian smearing of 0.1 eV and no vibrational terms. r²SCAN relaxed the atoms to about 0.025 eV/Å, and ran climbing-image elastic bands to 0.06, at the one k-point (¼, ¼, ¼) and without the program's default test that a top has only one unstable direction. Its energies are single points with a search for lower electronic states, on a shifted 2×2×2 mesh, with a smooth cutoff centred on 510 eV, and are extrapolated to no smearing. PBEsol and RPBE have the same structures, scaled to the host's volume in that functional, with no relaxation or search of their own, so a very low barrier can come out negative. They start from r²SCAN's state, or for a foreign guest from V to Ni afresh, with a moment on it.", "search": "The learned potential PET-MAD-S 1.6 let the guest fall, up to six times, to any lower state that it found within 2 Å or behind a barrier under 0.3 eV. It then pulled it in up to 16 directions until it rested in a well 2 Å or more away, and relaxed up to six of those paths. r²SCAN ran up to four of the lowest. From r²SCAN's start, another learned potential then made bands to up to 32 points around the guest, and r²SCAN ran up to three of the lowest. Where r²SCAN met a lower start, both searches proposed again from there, for up to six rounds in all. r²SCAN's lowest band from the last start that moves the guest 1.8 Å or more is given, with any that ends in a well preferred.", "definitions": "The solution energy is the cell's with the guest, less the host's and that of an atom of the guest's element. Where the host relaxed to a lower state once the guest was taken out, that state is the reference (host_settled_by_eV). The barrier is the path's top over its start, and the top over the element is the sum of those two. Any settling of the glass along the path counts in its top and end. An element's reference is its crystal, relaxed in each functional: face-centred cubic Rh. A rate is (kT/h) exp(−barrier/kT), with that prefactor assumed, for a guest that is already at the start. It ignores the hop back, and so is no rate of diffusion. Neighbours lie within 0.45 Å of the sum of the two covalent radii. Charges and volumes are Bader's, and are null where the program warned of unstable basins at or beside the guest, and for Be, whose charges proved erratic. Moments are Hirshfeld's, and in a host that is otherwise no magnet a small one on the cell alone may be an artefact. atoms_near lists those within 3.6 Å of the guest, by their x, y and z from it in Å. band is at the one k-point, and gives each image's distance of the guest from its start in Å, and its energy in eV. Of the other bands, an unfinished one was usually stopped as too high, so its top is no saddle, and one to no well ends under 0.05 eV below its top. band's_warnings are the program's own codes. estimated_change_at_a_relaxed_volume_eV comes from the pressures and the bulk modulus, and isn't included in any value.", "lab_check": "This missed its check. In 16 scored cases in glasses of metals alone, the main method's mean barrier was on average 48% from the measured activation energy of diffusion (Hahn et al., 1987; Dörner and Mehrer, 1991; Sharma et al., 1994; Faupel et al., 2003; Rigoni et al., 2024), and too low in all, where our mark was 20%. So these single hops' barriers and rates shouldn't be taken for those of long-range diffusion. Changes between guests in one glass were off by a mean of 0.18 eV, or 65% of their measured size, and 8 of the 8 over 0.3 eV had the right sign. Ag's mean barrier in CuZr was 32% over a doubtful measurement that we had set aside beforehand. No solution energy was checked.", "known_errors": "Sites differ, so in nitrides and carbides a case's mean solution energy has a standard error of about 0.24 eV (34% of its typical size), and its mean barrier one of 0.23 eV (18%). In other hosts those are 0.16 eV (26%) and 0.18 eV (16%). A missed path leaves a barrier too high, and a missed site leaves a solution energy too high and usually its barrier too low. A settling of the glass that no run exposed counts as binding, and leaves a solution energy too low. The later rounds of the search lowered the first round's top by over 0.1 eV in 161 of 791 voids. In 5% of hops the motion across the top is chiefly the host's, so the barrier of the guest's own step may differ. In 15 cases, a search twice as hard from another seed moved 90 solution energies by a mean of 0.24 eV (31% of their mean size): 22 down and 14 up by over 0.1 eV, and at worst by 2.0. It moved 88 barriers by a mean of 0.29 eV (22% of their mean size): 22 down and 24 up by over 0.1 eV, and at worst by 2.5. It moved those 15 cases' mean barriers by a mean of 0.16 eV (12% of their mean size). Going from the one k-point to the mesh moved 1309 barriers of voids and vacancies by a mean of 0.05 eV (5% of their mean size), and a 3×3×3 mesh then moved 16 voids' barriers by a mean of 0.02 eV (1% of their mean size). VASP's r²SCAN, on the same structures, differed from 23 barriers by a mean of 0.005 eV (0.5% of their mean size). The test of a top's order left 13 voids' barriers unchanged, 12 of them in metallic glasses. Three more, in trial cells of nitrides, gave no comparison, as the repeat found a lower start. No larger cell was tried.", "the_host": {"cells": "3 periodic cells with no surface, chosen from four or five for a low energy and no strong Bragg peak, though so small a cell can be partly ordered or demixed. Learned potentials quenched them from the melt (NEP89, under 1 GPa, at about 1, 2 and 6 K/ps). The learned PET-MAD-S 1.6 annealed each briefly and kept whichever of 580 or more local disturbances, swaps of unlike atoms among them, lowered it, and r²SCAN relaxed it to about zero stress. Such a glass can still settle further, and a deposited film can be more porous, less pure or crystalline.", "atoms_in_a_cell": {"Nb": 40, "Ni": 60}, "in_r²SCAN_without_spin": {"density_g_cm3": 8.9, "one_cell's_rough_bulk_modulus_GPa": 210, "states_at_the_Fermi_level_per_eV_and_atom": 0.9, "mean_Bader_charges_e": {"Nb": 0.94, "Ni": -0.62}}}, "over_the_voids": {"solution_energy_eV": {"count": 6, "mean": {"PBEsol": -0.17, "RPBE": -0.21}, "r²SCAN's_range": [-0.7, 0.15], "r²SCAN's_standard_error": 0.13, "methods'_agreement_beyond_0.05_eV": {"on_each_member's_sign": {"agree": 4, "disagree": 0, "too_close_to_tell": 2}, "on_each_pair's_order": {"agree": 13, "disagree": 0, "too_close_to_tell": 2}}}, "barrier_eV": {"count": 6, "mean": {"r²SCAN": 1.28, "PBEsol": 1.29, "RPBE": 1.16}, "r²SCAN's_range": [0.77, 1.79], "r²SCAN's_standard_error": 0.18, "methods'_agreement_beyond_0.05_eV": {"on_each_member's_sign": {"agree": 6, "disagree": 0}, "on_each_pair's_order": {"agree": 12, "disagree": 0, "too_close_to_tell": 3}}}, "top_over_the_element_eV": {"count": 6, "mean": {"r²SCAN": 1.0, "PBEsol": 1.12, "RPBE": 0.94}, "r²SCAN's_range": [0.66, 1.39], "r²SCAN's_standard_error": 0.13, "methods'_agreement_beyond_0.05_eV": {"on_each_member's_sign": {"agree": 6, "disagree": 0}, "on_each_pair's_order": {"agree": 12, "disagree": 0, "too_close_to_tell": 3}}}}, "voids": [{"cell": 1, "took_the_site_of_a_host_atom": "Ni", "solution_energy_eV": {"r²SCAN": -0.7, "PBEsol": -0.51, "RPBE": -0.47}, "barrier_eV": {"r²SCAN": 1.65, "PBEsol": 1.73, "RPBE": 1.48}, "top_over_the_element_eV": {"r²SCAN": 0.96, "PBEsol": 1.22, "RPBE": 1.01}, "end_over_start_eV": {"r²SCAN": 0.9, "PBEsol": 0.83, "RPBE": 0.73}, "log10_of_the_hop's_rate_per_s": {"100 °C": {"r²SCAN": -9.4, "PBEsol": -10.5, "RPBE": -7.1, "spread": 3.4}, "400 °C": {"r²SCAN": 0.8, "PBEsol": 0.2, "RPBE": 2.0, "spread": 1.8}}, "in_r²SCAN": {"start's_distance_from_the_void_Å": 1.8, "at_the_start": {"neighbours": {"Nb": {"count": 7, "shortest_Å": 2.51, "mean_Å": 2.76}, "Ni": {"count": 4, "shortest_Å": 2.38, "mean_Å": 2.62}}, "charge_e": -1.12, "volume_Å³": 17.6, "moment_μB": 0.0, "atoms_near": "Ni -0.26 -0.62 2.29; Nb -1.51 -1.40 -1.43; Nb 0.43 2.07 1.47; Nb 1.76 -1.06 -1.65; Nb -1.87 1.84 -0.47; Ni -0.74 0.56 -2.52; Ni -0.38 -2.57 0.69; Ni 2.52 0.99 0.27; Nb 2.03 -1.46 1.23; Nb 1.12 1.88 -1.82; Nb -2.74 -1.36 1.15; Ni 2.12 0.44 2.64; Nb -2.37 1.37 2.33"}, "host_atoms_displaced_over_1_Å_at_the_start": {"Ni": 1}, "rise_in_the_cell's_pressure_on_insertion_GPa": 2.34, "estimated_change_at_a_relaxed_volume_eV": {"solution_energy": -0.11, "barrier": -0.07}, "at_the_top": {"neighbours": {"Nb": {"count": 8, "shortest_Å": 2.43, "mean_Å": 2.9}, "Ni": {"count": 3, "shortest_Å": 2.44, "mean_Å": 2.64}}, "charge_e": -1.06, "volume_Å³": 18.0, "moment_μB": 0.0, "atoms_near": "Nb -1.01 2.08 -0.74; Ni 0.62 -0.93 2.17; Ni 0.17 0.02 -2.45; Nb 0.62 -2.21 -0.89; Nb 1.36 1.74 1.29; Nb -1.82 -1.59 1.11; Nb -1.48 1.17 2.18; Ni -2.96 0.64 0.09; Ni -2.25 0.51 -2.29; Nb 1.83 1.78 -2.14; Ni -1.50 -1.81 -2.40; Nb 2.83 -1.61 1.08; Nb 2.81 -0.82 -1.83; Ni 3.47 0.81 0.11"}, "moving_most_across_the_top": "the guest", "at_the_end": {"neighbours": {"Nb": {"count": 5, "shortest_Å": 2.51, "mean_Å": 2.73}, "Ni": {"count": 7, "shortest_Å": 2.49, "mean_Å": 2.73}}, "charge_e": -0.88, "volume_Å³": 17.0, "moment_μB": 0.0}, "jump_Å": 2.52, "neighbours_left_behind": 6, "other_atoms_that_moved_over_1_Å": ["Nb 2.5"], "band": [[0.0, 0.0], [0.2, 0.31], [0.3, 0.97], [0.3, 1.02], [0.9, 1.74], [1.6, 1.5], [1.9, 1.48], [2.3, 1.66], [2.6, 1.58], [2.6, 1.15], [2.5, 0.83]], "other_bands'_tops_eV": ["1.86", "2.28", "2.24 (unfinished)", "2.33 (unfinished)", "2.06 (unfinished)"], "moved_with_spin": false, "rise_in_the_cell's_pressure_from_start_to_top_GPa": 0.66}}, {"cell": 1, "solution_energy_eV": {"r²SCAN": -0.11, "PBEsol": -0.03, "RPBE": -0.01}, "barrier_eV": {"r²SCAN": 0.77, "PBEsol": 0.83}, "top_over_the_element_eV": {"r²SCAN": 0.66, "PBEsol": 0.81, "RPBE": 0.67}, "end_over_start_eV": {"r²SCAN": 0.1, "PBEsol": 0.06, "RPBE": -0.02}, "log10_of_the_hop's_rate_per_s": {"100 °C": {"r²SCAN": 2.5, "PBEsol": 1.7, "RPBE": 3.6, "spread": 1.9}, "400 °C": {"r²SCAN": 7.4, "PBEsol": 6.9, "RPBE": 8.0, "spread": 1.1}}, "in_r²SCAN": {"start's_distance_from_the_void_Å": 0.5, "at_the_start": {"neighbours": {"Nb": {"count": 6, "shortest_Å": 2.57, "mean_Å": 2.92}, "Ni": {"count": 6, "shortest_Å": 2.34, "mean_Å": 2.44}}, "charge_e": -0.87, "volume_Å³": 16.0, "moment_μB": 0.0, "atoms_near": "Ni -1.29 1.11 1.61; Ni 0.26 -2.29 0.52; Ni 1.63 0.83 -1.54; Ni -0.88 0.45 -2.23; Ni 1.29 1.73 1.26; Nb -2.24 -1.15 -0.52; Ni 0.42 -1.66 -1.94; Nb -0.06 2.65 -0.72; Nb 2.52 -1.18 -0.16; Nb 1.26 -0.64 2.48; Nb -1.77 -1.36 2.36; Nb -2.64 1.90 -0.60"}, "host_atoms_displaced_over_1_Å_at_the_start": {}, "rise_in_the_cell's_pressure_on_insertion_GPa": 2.3, "estimated_change_at_a_relaxed_volume_eV": {"solution_energy": -0.1, "barrier": -0.04}, "at_the_top": {"neighbours": {"Nb": {"count": 3, "shortest_Å": 2.47, "mean_Å": 2.6}, "Ni": {"count": 6, "shortest_Å": 2.36, "mean_Å": 2.48}}, "charge_e": -0.72, "volume_Å³": 16.2, "moment_μB": 0.0, "atoms_near": "Ni 0.99 0.36 -2.11; Ni -0.83 -2.23 0.10; Ni 0.45 2.15 1.02; Ni -2.26 0.50 0.75; Nb 0.70 -1.15 2.08; Ni 2.47 0.33 0.76; Nb -0.75 2.17 -1.30; Nb 1.88 -1.77 -0.76; Ni -1.49 -0.06 -2.25; Ni -0.15 -2.10 -2.36; Nb 2.09 2.59 -1.33; Nb -3.12 -1.47 -1.01"}, "moving_most_across_the_top": "Ni, 2.4 Å from the guest", "at_the_end": {"neighbours": {"Nb": {"count": 6, "shortest_Å": 2.52, "mean_Å": 2.88}, "Ni": {"count": 6, "shortest_Å": 2.47, "mean_Å": 2.61}}, "charge_e": -0.79, "volume_Å³": 17.1, "moment_μB": 0.0}, "jump_Å": 1.9, "neighbours_left_behind": 5, "other_atoms_that_moved_over_1_Å": ["Ni 2.1", "Ni 1.6", "Ni 1.2", "Nb 1.0"], "band": [[0.0, 0.0], [0.2, 0.06], [0.4, 0.28], [0.7, 0.59], [1.0, 0.75], [1.2, 0.64], [1.5, 0.3], [1.7, 0.19], [1.9, 0.18]], "other_bands'_tops_eV": ["0.75", "1.48 (unfinished)", "1.58 (unfinished)", "1.62 (unfinished)"], "moved_with_spin": false, "rise_in_the_cell's_pressure_from_start_to_top_GPa": 0.39}}, {"cell": 2, "took_the_site_of_a_host_atom": "Nb", "solution_energy_eV": {"r²SCAN": -0.07, "PBEsol": -0.01, "RPBE": -0.14}, "barrier_eV": {"r²SCAN": 1.45, "PBEsol": 1.53, "RPBE": 1.44}, "top_over_the_element_eV": {"r²SCAN": 1.39, "PBEsol": 1.51}, "end_over_start_eV": {"r²SCAN": 0.5, "PBEsol": 0.52, "RPBE": 0.51}, "log10_of_the_hop's_rate_per_s": {"100 °C": {"r²SCAN": -6.8, "PBEsol": -7.8, "RPBE": -6.5}, "400 °C": {"r²SCAN": 2.3, "PBEsol": 1.7, "RPBE": 2.4, "spread": 0.7}}, "in_r²SCAN": {"start's_distance_from_the_void_Å": 1.5, "at_the_start": {"neighbours": {"Nb": {"count": 6, "shortest_Å": 2.53, "mean_Å": 2.68}, "Ni": {"count": 6, "shortest_Å": 2.55, "mean_Å": 2.71}}, "charge_e": -1.05, "volume_Å³": 17.0, "moment_μB": 0.0, "atoms_near": "Nb 2.06 0.53 1.38; Ni -2.05 -1.34 0.70; Nb -2.13 1.46 -0.10; Ni -1.83 -0.69 -1.68; Nb 0.10 -2.52 -0.71; Ni 2.34 -0.29 -1.21; Nb 1.05 2.26 -1.02; Ni -0.05 2.40 1.37; Nb -0.08 -1.54 2.31; Ni -1.44 0.52 2.36; Nb 0.34 -0.16 -2.86; Ni 2.17 -1.81 0.76; Ni -1.33 1.62 -2.64"}, "host_atoms_displaced_over_1_Å_at_the_start": {"Nb": 1, "Ni": 1}, "rise_in_the_cell's_pressure_on_insertion_GPa": 2.23, "estimated_change_at_a_relaxed_volume_eV": {"solution_energy": -0.1, "barrier": -0.06}, "at_the_top": {"neighbours": {"Nb": {"count": 6, "shortest_Å": 2.42, "mean_Å": 2.84}, "Ni": {"count": 5, "shortest_Å": 2.34, "mean_Å": 2.64}}, "charge_e": -0.85, "volume_Å³": 17.4, "moment_μB": 0.0, "atoms_near": "Ni -2.08 -0.06 1.08; Nb 1.31 1.78 1.00; Nb 1.09 -1.62 -1.45; Ni -1.72 0.61 -1.62; Ni 2.36 -0.64 0.68; Nb 0.64 -0.28 2.80; Ni 2.51 0.87 -1.18; Ni -2.33 -1.62 -0.83; Nb 0.51 1.19 -2.78; Nb -1.80 2.50 0.06; Nb -1.31 -2.48 1.47; Ni -0.91 -1.19 -2.87; Ni -1.09 1.72 2.55; Ni 1.16 -2.51 1.75"}, "moving_most_across_the_top": "the guest", "at_the_end": {"neighbours": {"Nb": {"count": 5, "shortest_Å": 2.35, "mean_Å": 2.81}, "Ni": {"count": 8, "shortest_Å": 2.45, "mean_Å": 2.68}}, "charge_e": -0.78, "volume_Å³": 16.2, "moment_μB": 0.0}, "jump_Å": 2.62, "neighbours_left_behind": 6, "other_atoms_that_moved_over_1_Å": ["Nb 1.9", "Nb 1.7", "Ni 1.6", "Ni 1.4"], "band": [[0.0, 0.0], [0.0, 0.15], [0.1, 0.38], [0.4, 0.9], [0.6, 1.06], [1.0, 1.26], [1.9, 1.14], [2.3, 0.67], [2.6, 0.42]], "other_bands'_tops_eV": ["1.46", "1.46", "2.16", "2.70 (unfinished)"], "moved_with_spin": false, "rise_in_the_cell's_pressure_from_start_to_top_GPa": 0.63}}, {"cell": 2, "took_the_site_of_a_host_atom": "Ni", "solution_energy_eV": {"r²SCAN": 0.15, "PBEsol": 0.22, "RPBE": 0.09}, "barrier_eV": {"r²SCAN": 0.8, "PBEsol": 0.81, "RPBE": 0.7}, "top_over_the_element_eV": {"r²SCAN": 0.95, "PBEsol": 1.03, "RPBE": 0.79}, "end_over_start_eV": {"r²SCAN": 0.72, "PBEsol": 0.73, "RPBE": 0.61}, "log10_of_the_hop's_rate_per_s": {"100 °C": {"r²SCAN": 2.1, "PBEsol": 2.0, "RPBE": 3.5, "spread": 1.5}, "400 °C": {"r²SCAN": 7.2, "PBEsol": 7.1, "RPBE": 7.9, "spread": 0.8}}, "in_r²SCAN": {"start's_distance_from_the_void_Å": 2.8, "at_the_start": {"neighbours": {"Nb": {"count": 7, "shortest_Å": 2.51, "mean_Å": 2.79}, "Ni": {"count": 5, "shortest_Å": 2.48, "mean_Å": 2.65}}, "charge_e": -1.07, "volume_Å³": 17.6, "moment_μB": 0.0, "cell's_moment_μB": 1.5, "atoms_near": "Ni 1.97 0.29 1.47; Ni -2.24 0.89 -0.58; Ni 0.54 2.18 1.11; Nb -1.59 -1.72 -0.91; Nb 2.06 1.41 -1.01; Nb -0.03 -0.20 2.75; Nb -0.61 0.55 -2.65; Ni -0.62 -2.39 1.46; Nb 1.86 -2.10 0.64; Nb 1.66 -1.37 -1.98; Ni -0.47 2.63 -1.19; Nb -2.58 -0.04 1.50; Nb -1.76 2.96 1.04"}, "host_atoms_displaced_over_1_Å_at_the_start": {"Ni": 2}, "rise_in_the_cell's_pressure_on_insertion_GPa": 2.28, "estimated_change_at_a_relaxed_volume_eV": {"solution_energy": -0.11, "barrier": -0.03}, "at_the_top": {"neighbours": {"Nb": {"count": 6, "shortest_Å": 2.44, "mean_Å": 2.69}, "Ni": {"count": 4, "shortest_Å": 2.34, "mean_Å": 2.55}}, "charge_e": -1.08, "volume_Å³": 17.2, "moment_μB": 0.0, "atoms_near": "Ni -1.56 1.74 0.10; Nb 1.75 -1.43 0.90; Nb 1.41 -0.50 -1.96; Nb -2.27 -0.88 -0.63; Ni 1.48 1.00 1.81; Ni -0.42 -2.59 -0.41; Ni -1.12 -1.67 1.74; Nb 1.55 2.29 -0.74; Nb -0.69 0.70 2.75; Nb -0.98 1.38 -2.40; Ni 0.08 2.93 1.29; Ni 3.31 0.58 0.25; Ni 1.61 -2.89 -1.40"}, "moving_most_across_the_top": "Ni, 2.3 Å from the guest", "at_the_end": {"neighbours": {"Nb": {"count": 5, "shortest_Å": 2.39, "mean_Å": 2.56}, "Ni": {"count": 6, "shortest_Å": 2.52, "mean_Å": 2.71}}, "charge_e": -1.02, "volume_Å³": 16.3, "moment_μB": 0.0}, "jump_Å": 2.52, "neighbours_left_behind": 7, "other_atoms_that_moved_over_1_Å": ["Ni 2.2", "Ni 1.6"], "band": [[0.0, 0.0], [0.3, 0.15], [0.6, 0.38], [0.8, 0.59], [1.0, 0.86], [0.69], [1.4, 0.66], [1.8, 0.86], [2.0, 0.75], [2.3, 0.73], [2.5, 0.69]], "band's_warnings": ["neb_end_point"], "other_bands'_tops_eV": ["0.86", "0.86", "1.12 (unfinished)", "2.23 (unfinished)"], "moved_with_spin": false, "rise_in_the_cell's_pressure_from_start_to_top_GPa": 0.32}}, {"cell": 3, "took_the_site_of_a_host_atom": "Ni", "doubts": ["Some of these results are doubtful; see the notes after them."], "solution_energy_eV": {"PBEsol": -0.43, "RPBE": -0.45}, "barrier_eV": {"PBEsol": 1.13, "RPBE": 1.04}, "top_over_the_element_eV": {"PBEsol": 0.71, "RPBE": 0.58}, "end_over_start_eV": {"PBEsol": 0.62, "RPBE": 0.56}, "log10_of_the_hop's_rate_per_s": {"100 °C": {"r²SCAN": -3.9, "PBEsol": -2.4, "RPBE": -1.1, "spread": 2.8}, "400 °C": {"r²SCAN": 3.9, "PBEsol": 4.7, "RPBE": 5.4, "spread": 1.5}}, "in_r²SCAN": {"start's_distance_from_the_void_Å": 2.0, "at_the_start": {"neighbours": {"Nb": {"count": 5, "shortest_Å": 2.4, "mean_Å": 2.92}, "Ni": {"count": 8, "shortest_Å": 2.46, "mean_Å": 2.64}}, "charge_e": -0.77, "volume_Å³": 16.4, "moment_μB": 0.0}, "host_atoms_displaced_over_1_Å_at_the_start": {"Ni": 1}, "rise_in_the_cell's_pressure_on_insertion_GPa": 2.19, "estimated_change_at_a_relaxed_volume_eV": {"solution_energy": -0.1, "barrier": 0.0}, "at_the_top": {"neighbours": {"Nb": {"count": 5, "shortest_Å": 2.7, "mean_Å": 2.99}, "Ni": {"count": 7, "shortest_Å": 2.44, "mean_Å": 2.66}}, "charge_e": -0.59, "volume_Å³": 17.6, "moment_μB": 0.0, "atoms_near": "Ni -0.87 -1.80 -1.40; Ni -1.13 1.55 1.55; Ni 2.32 0.22 0.96; Ni -0.47 2.59 -0.41; Nb 2.15 -0.51 -1.55; Ni -1.12 -2.24 1.02; Nb -0.36 1.31 -2.40; Ni 1.91 1.84 -0.86; Nb -0.29 -0.59 2.74; Ni -2.47 1.36 -1.21; Ni 1.74 -1.91 1.83; Nb 1.32 2.72 1.30; Nb -3.18 -1.05 -0.50; Ni 0.21 -0.84 -3.35; Ni -2.80 -0.58 2.02"}, "moving_most_across_the_top": "Ni, 7.1 Å from the guest", "at_the_end": {"neighbours": {"Nb": {"count": 5, "shortest_Å": 2.55, "mean_Å": 2.9}, "Ni": {"count": 7, "shortest_Å": 2.38, "mean_Å": 2.58}}, "charge_e": -0.73, "volume_Å³": 16.8, "moment_μB": 0.0}, "jump_Å": 2.5, "neighbours_left_behind": 7, "other_atoms_that_moved_over_1_Å": ["Ni 2.7", "Ni 2.6", "Nb 2.3", "Ni 1.8", "Ni 1.1"], "band": [[0.0, 0.0], [0.2, 0.44], [0.5, 0.91], [0.9, 1.03], [0.84], [1.5, 1.03], [1.5, 1.2], [1.5, 1.11], [1.7, 0.88], [2.2, 0.81], [2.5, 0.58]], "other_bands'_tops_eV": ["1.57 (unfinished)", "1.87 (unfinished)", "2.10 (unfinished)", "2.38 (unfinished)", "2.57 (unfinished)"], "moved_with_spin": false, "rise_in_the_cell's_pressure_from_start_to_top_GPa": 0.01}, "notes_on_the_results": {"doubts": ["The motion across the top is chiefly that of other atoms, so the barrier of the hopping atom's own step may differ."]}}, {"cell": 3, "solution_energy_eV": {"r²SCAN": -0.42, "PBEsol": -0.27, "RPBE": -0.29}, "barrier_eV": {"r²SCAN": 1.79, "PBEsol": 1.72, "RPBE": 1.59}, "top_over_the_element_eV": {"r²SCAN": 1.37, "PBEsol": 1.45}, "end_over_start_eV": {"r²SCAN": 0.66, "PBEsol": 0.62}, "log10_of_the_hop's_rate_per_s": {"100 °C": {"r²SCAN": -11.3, "PBEsol": -10.3, "RPBE": -8.6, "spread": 2.7}, "400 °C": {"r²SCAN": -0.3, "PBEsol": 0.3, "RPBE": 1.2, "spread": 1.5}}, "in_r²SCAN": {"start's_distance_from_the_void_Å": 1.1, "at_the_start": {"neighbours": {"Nb": {"count": 5, "shortest_Å": 2.57, "mean_Å": 2.7}, "Ni": {"count": 6, "shortest_Å": 2.45, "mean_Å": 2.65}}, "charge_e": -0.93, "volume_Å³": 17.0, "moment_μB": 0.0}, "host_atoms_displaced_over_1_Å_at_the_start": {"Nb": 1, "Ni": 1}, "rise_in_the_cell's_pressure_on_insertion_GPa": 2.32, "estimated_change_at_a_relaxed_volume_eV": {"solution_energy": -0.11, "barrier": -0.03}, "at_the_top": {"neighbours": {"Nb": {"count": 6, "shortest_Å": 2.45, "mean_Å": 2.78}, "Ni": {"count": 4, "shortest_Å": 2.31, "mean_Å": 2.57}}, "charge_e": -0.94, "volume_Å³": 17.5, "moment_μB": 0.0}, "moving_most_across_the_top": "the guest", "at_the_end": {"neighbours": {"Nb": {"count": 6, "shortest_Å": 2.64, "mean_Å": 2.75}, "Ni": {"count": 5, "shortest_Å": 2.56, "mean_Å": 2.7}}, "charge_e": -1.0, "volume_Å³": 18.4, "moment_μB": 0.0}, "jump_Å": 2.74, "neighbours_left_behind": 7, "other_atoms_that_moved_over_1_Å": ["Ni 3.6", "Nb 2.7", "Nb 2.1"], "band": [[0.0, 0.0], [0.7, 1.14], [1.7, 1.76], [2.2, 1.27], [2.6, 1.07], [2.7, 0.78], [2.7, 0.62]], "other_bands'_tops_eV": ["1.76", "2.28 (unfinished)", "2.30 (unfinished)", "2.40 (unfinished)", "2.40 (unfinished)"], "proposed_paths_that_gave_no_band": 1, "moved_with_spin": false, "rise_in_the_cell's_pressure_from_start_to_top_GPa": 0.34}}], "run_times": ["a search for paths on the learned potential PET-MAD-S 1.6 (101 atoms): 5,476 s on 16 vCPUs (AMD EPYC).", "r²SCAN relaxations and elastic bands in our DFT code, for a guest in a void, 12 runs (101 atoms): 40 to 91 s each on one H200.", "searches for saddles and their ends with a learned potential, and not DFT, 6 runs (101 atoms): 53 to 146 s each on one shared H100.", "searches for lower electronic states, and single points in r²SCAN, PBEsol and RPBE, in our DFT code, 9 runs (100 to 101 atoms): 40 to 164 s each on one H200.", "r²SCAN relaxation of an element's crystal in our DFT code (1 atoms): 9 s on 8 vCPUs (AMD EPYC).", "PBEsol relaxation of an element's crystal in our DFT code (1 atoms): 7 s on 8 vCPUs (AMD EPYC).", "RPBE relaxation of an element's crystal in our DFT code (1 atoms): 9 s on 8 vCPUs (AMD EPYC)."]}